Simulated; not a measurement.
{"formula": "Mg2RhBi5", "space_group": "Cmcm", "property": "optical response and colour of a metal", "method": {"name": "r²SCAN+rVV10", "program": "dft", "known_error": "In our tests on 21 metals, its reflectance near 633 nm missed the measured one by 4 percentage points in the median, but by 19 to 28 in copper, TiN and AuAl₂, and in an earlier test by 38 in VN."}, "notes": ["The spectrum is that of independent particles, without local fields or spin–orbit coupling. The free electrons' damping isn't calculated, but taken as 0.1 eV. The transitions between bands are smeared by 0.1 eV, and their lifetimes, which would smooth peaks and dips, are left out.", "A reflectance is a flat surface's at normal incidence, and the colour is that of its mirror reflection in daylight. They and ε are means over polarisations. The film is free-standing and has that mean ε, and the sunlight is AM1.5G. The sphere is far smaller than the wavelength, and a value for a range is a mean over photon energy.", "The lowest plasmon is taken as the first energy at which ε₁ rises through zero with an ε₂ under 2, or under 5 if that zero is sharp. The strongest peak of energy loss can lie far higher. Over 8 eV ε₁ often grazes zero, so the plasmon can be many eV wide, and another zero could have counted. Its energy hasn't been tested against measurement."], "structure": {"cell": {"a": 4.255, "b": 9.234, "c": 22.318}, "sites": [["Mg", "8f", 0, 0.2332, 0.1779], ["Rh", "4c", 0, 0.819, 0.25], ["Bi", "4c", 0, 0.5257, 0.25], ["Bi", "8f", 0, 0.0687, 0.6303], ["Bi", "8f", 0, 0.3373, 0.5346]], "relaxed_in": "r²SCAN+rVV10", "starting_structure": "a calculated one from the Alexandria database"}, "values": {"unscreened_plasma_energy_of_free_electrons_eV": 3.29, "least_unscreened_plasma_energy_over_polarisations_eV": 2.77, "polarisation_of_plasmon_and_onset": "along a", "lowest_plasmon_eV": 14.33, "interband_onset_eV": null, "reflectance_percent": {"450 nm": 61, "550 nm": 61, "633 nm": 62, "650 nm": 63}, "permittivity_at_633_nm": {"ε1": -6.0, "ε2": 27}, "interband_ε2": {"0.5 eV": 53, "0.75 eV": 60, "1 eV": 52, "1.25 eV": 37, "1.5 eV": 33, "2 eV": 26, "3 eV": 15, "5 eV": 6.0}, "plasmonic_quality_−ε1/ε2_at_633_nm": 0.22, "colour_CIELAB": {"L*": 82, "a*": 2, "b*": 0, "C*": 2}, "sunlight_absorbed_by_an_opaque_piece_percent": 37, "daylight_through_a_10_nm_film_percent": 19, "width_of_hyperbolic_range_eV": 0.0, "absorption_of_a_small_sphere_in_water_um2_per_um3": {"400 to 700 nm": 13, "700 to 1350 nm": 4.0}, "mean_interband_ε2_from_800_to_2500_nm": 47}, "ground_state": {"method": "r²SCAN+rVV10", "program": "dft", "energy_above_hull_meV_per_atom": 104, "magnetic_order": "none"}, "notes_on_the_results": {"notes": ["The free electrons' plasma energy is 3.29 eV (3.7 along a, 3.4 along b and 2.8 along c). The plasmon is given for light polarised along a, where the crystal conducts best. That polarisation's ε₁ first rises through zero at 0.58 eV, but with an ε₂ of 54 that is too damped to count as a plasmon. The lowest zero that is sharp, or has little loss, is the plasmon at 14.33 eV.", "For light polarised along a, the ε₂ of the transitions between bands is already over 1 at 0.3 eV, the lowest energy that is looked at, so no onset is given. A clear window, in which it stays under 1 just above the plasmon, is looked for only where the plasmon lies under 5 eV.", "At 633 nm, depending on the polarisation, it reflects 58% along a, 63% along b and 66% along c, a contrast of 8 points.", "The absorption of a small sphere of it in water has no strong, clear peak between 0.5 and 5 eV, but rises to 90 μm² per μm³ by 5 eV. The sphere's plasmon needs ε₁ near −3.5 and a small ε₂.", "From 0.70 eV to 1.07 eV, ε₁ is negative for one polarisation and positive for another, and that is the widest of several such stretches. But to count as hyperbolic it has to be larger in size than ε₂ in both, and no such range is 0.05 eV wide. Within that stretch it comes nearest at 1.01 eV, where ε is −4.6 + 40i along a, 6.9 + 59i along b and −4.2 + 60i along c."]}, "run_times": {"this_property": ["r²SCAN+rVV10 single point with independent-particle optics (16 atoms, 160 k-points, 80-point k-mesh for the optics, 244 bands, k·p interpolation between the k-points): 67 s on 16 vCPUs (AMD EPYC)."]}}